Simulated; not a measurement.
{"formula": "La3Pt6Ga2", "space_group": "Im-3m", "property": "relaxed structure and formation energy", "method": {"name": "r²SCAN", "program": "our DFT code", "known_error": "On alloys and other crystals with few anions or none in our tests, it missed measured formation enthalpies by 0.05 eV per atom and volumes by 1.5% on average. Its competing phases and elements may have used any of our builds. Put on one zero, their energies agreed within 0.13 meV per atom in nine of ten, but about one magnetic run in fifty ended in another state."}, "notes": ["The values with spin–orbit coupling rest on a further run, with no atom moved and the spins started along c. All the others leave it out. In our tests on six compounds, our DFT code and VASP differed by 0.01 eV per atom on average in the coupling's effect on the formation energy.", "The hull is built from a list of measured and predicted phases of these elements, in the same method. Most of those were relaxed by a learned potential and then loosely by DFT, which in a few left the potential's cell as it was.", "In our tests the cohesive energies of 22 transition metals missed by 0.4 eV per atom on average, and a compound carries its elements' errors in proportion.", "The states at the Fermi level are averaged over about 0.1 eV.", "The formation energy is relative to double hcp La, fcc Pt and α-Ga.", "Our list of phases has no other structure of this formula, so none was compared."], "caution": "Some of these results are doubtful; see the notes after them.", "structure": {"cell": {"a": 9.694}, "sites": [["La", "12e", 0.2987, 0, 0], ["Pt", "24h", 0, 0.3207, 0.3207], ["Ga", "8c", 0.25, 0.25, 0.25]], "relaxed_in": "r²SCAN", "before_relaxation": {"source": "a guess, made by putting other elements into a known structure and scaling its cell", "space_group": "Im-3m", "cell": {"a": 9.699}, "sites": [["La", "12e", 0.291, 0, 0], ["Pt", "24h", 0, 0.333, 0.333], ["Ga", "8c", 0.25, 0.25, 0.25]]}}, "values": {"formation_energy_eV_per_atom": -1.045, "energy_above_hull_meV_per_atom": 88, "cohesive_energy_eV_per_atom": 5.73, "band_gap_eV": 0.0, "states_at_fermi_level_per_eV_per_atom": 0.51, "unenhanced_sommerfeld_coefficient_mJ_per_K2_per_mol_of_atoms": 1.19, "density_g_per_cm3": 12.59, "volume_Å3_per_atom": 20.7, "magnetic_order": "ferromagnetic", "kind_of_order_is_decided_in_this_method": true, "net_moment_μB_per_formula_unit": 0.9, "formation_energy_with_spin_orbit_eV_per_atom": -1.015, "band_gap_with_spin_orbit_eV": 0.0, "states_at_fermi_level_with_spin_orbit_per_eV_per_atom": 0.61, "dimensions_of_bonding": 3, "is_polar": false, "nearest_neighbours_Å": {"Pt–Ga": 2.61, "La–Pt": 3.12}, "neighbours": {"La": "8 Pt (4 at 3.12 and 4 at 3.14 Å), 4 Ga at 3.46 Å and 1 La at 3.90 Å", "Pt": "2 Ga at 2.61 Å, 4 Pt at 2.81 Å and 4 La (2 at 3.12 and 2 at 3.14 Å)", "Ga": "6 Pt at 2.61 Å and 6 La at 3.46 Å [icosahedron]"}, "lowest_mixture_of_other_formulas": [{"formula": "LaPt2Ga", "space_group": "Pnma", "share_of_atoms": 0.727, "formation_energy_eV_per_atom": -1.121, "structure_is_from": "Alexandria"}, {"formula": "La7Pt16", "space_group": "I-42m", "share_of_atoms": 0.209, "formation_energy_eV_per_atom": -1.148, "structure_is_by_analogy": true}, {"formula": "La3Pt4", "space_group": "R-3", "share_of_atoms": 0.064, "formation_energy_eV_per_atom": -1.23, "structure_is_from": "the Materials Project"}], "energy_above_that_mixture_meV_per_atom": 88}, "notes_on_the_results": {"notes": ["DFT reaches this structure both by itself and after a learned potential has taken the relaxation's first steps. No distortion of lower symmetry was looked for, except any that an order of spins or orbitals brings, so the crystal may be unstable against one.", "DFT often gives a metal weak moments that the real one lacks, so this one's may not be real."]}, "run_times": {"relaxation_and_ground_state": ["The learned potential PET-MAD, first guess at the structure, which DFT may not use (22 atoms): 18 s on 4 vCPUs (Intel Xeon).", "Our DFT code, r²SCAN single point, 5 runs (22 atoms): from 12 s (5×5×5 k-mesh, light settings) to 42 s (3×3×3 k-mesh, spin-polarised) on 4 vCPUs (Intel Xeon), summing to 2.4 min.", "Our DFT code, r²SCAN single point, 10 runs (spin-polarised): from 8 s (22 atoms, 128 k-points, light settings) to 4.5 min (44 atoms, 54 k-points, light settings) on 16 vCPUs, summing to 12 min.", "Our DFT code, r²SCAN relaxation, 4 runs (22 atoms): from 6 s (5×5×5 k-mesh, 3 steps) to 73 s (32 k-points, spin-polarised, 6 steps) on 16 vCPUs, summing to 3.2 min.", "Our DFT code, r²SCAN single point with band energies (22 atoms, 6×6×6 k-mesh, bands at 29 k-points, spin-polarised): 22 s on 16 vCPUs (AMD EPYC).", "Our DFT code, r²SCAN single point with density of states (22 atoms, 4×4×4 k-mesh, 8×8×8 k-mesh for the density of states, spin-polarised): 27 s on 16 vCPUs (Intel Xeon).", "Our DFT code, r²SCAN+SOC single point with density of states (22 atoms, 4×4×4 k-mesh, 8×8×8 k-mesh for the density of states): 2.6 min on 16 vCPUs (Intel Xeon).", "Together these used 5.2 vCPU-hours."]}}